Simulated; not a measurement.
{"material": "amorphous Zr₅₈Hf₂₃Sr₁₉ oxide", "family": "amorphous high-κ oxides", "design": {"base": "Zr", "second": "Sr", "second_percent": 19, "third": "Hf", "third_percent": 23, "fourth": null, "fourth_percent": 0, "nitrogen": 0}, "nominal_atomic_percent": {"Hf": 8.19, "O": 64.41, "Sr": 6.76, "Zr": 20.64}, "method": "One cell of this glass, which learned potentials quenched from the melt and DFT then relaxed. One cell's values scatter about the glass's. Springs kept the hot anions from pairing. So fast a quench leaves more disorder than a real glass has, and the composition may really crystallise or unmix. VASP then calculated the cells in r²SCAN+rVV10 at one k-point, without spin. A cell counts as relaxed if no force is over 0.15 eV/Å. A learned potential proposes how the ions follow a strain or a field, and directions in which it slides are pinned. That can leave one cell's modulus a fifth too high. The moduli are Voigt's averages, an upper bound. Neighbours are counted within 1.32 times the cation's usual distance to its three nearest anions, and their means are over the cations. The mean bond length averages each kind of bond's median. The formation energy is from the elements' crystals and molecules, whose runs had their own cutoff and k-meshes, with no correction. The electrons' responses are plain r²SCAN's. The spectrum is of independent electrons on a finer mesh, with the empty bands raised by HSE06's shift. Tauc's line is fitted where α is 30,000 to 200,000 per cm, and no gap is given where it ends well below the cells' lowest transitions. The index is at 633 nm, from ε∞ in a finite field, with that spectrum's dispersion.", "check_against_measurements": {"summary": "Against measurements on dense films and bulk glasses of oxides and oxynitrides, this method's mean error, and its root-mean-square error in a change, were: density 1% low and 5% (45 cases); Young's modulus 18% low and 21% (29 cases); index 1% high and 3% (34 cases); dielectric constant κ 3% low and 37% (76 cases); Tauc gap 13% low and 23% (31 cases, and 1 with no value). Over amorphous materials of all sorts, they were 1% high and 2% for 50 bond lengths, and 1% high and 13% for 53 coordination numbers. No formation energy or thermal conductivity was compared.", "properties": {"density": {"bar": "met", "least_change_taken_as_resolved": "12%"}, "Young's modulus": {"bar": "missed, with an error in a change of 21% (23% among films), against a bar of 11% and 64% for predicting no change", "least_change_taken_as_resolved": "26%"}, "refractive index": {"bar": "missed, with an error in a change of 4.1% among films, against a bar of 3.5% and 19% for predicting no change", "least_change_taken_as_resolved": "7%"}, "dielectric constant κ": {"bar": "missed, with an error in a change of 37% (45% among films), against a bar of 15% and 90% for predicting no change", "least_change_taken_as_resolved": "57%"}, "Tauc gap": {"bar": "missed, with an error in a change of 23%, against a bar of 9% and 39% for predicting no change", "least_change_taken_as_resolved": "26%"}, "mean bond length": {"bar": "missed, with an error in a change of 2.7% among films, against a bar of 2% and 22% for predicting no change", "least_change_taken_as_resolved": "4%"}, "mean coordination number": {"bar": "missed, with an error in a change of 13% (15% among films), against a bar of 10% and 69% for predicting no change", "least_change_taken_as_resolved": "17%"}}}, "known_limit": "In the comparison with measurements, five of nine films with much La or Zr had a calculated κ of 1.6 to 1.8 times the measured one, though two of LaLuO₃ had a third too little. So a rise in κ that comes from adding either may not be real.", "atoms_in_the_cell": {"Hf": 8, "O": 65, "Sr": 7, "Zr": 21}, "density_g_per_cm3": 6.286, "youngs_modulus_gpa": 131.941, "mean_coordination": 6.694, "mean_bond_length_angstrom": 2.235, "formation_energy_ev_per_atom": -3.65, "bulk_modulus_gpa": 125.096, "shear_modulus_gpa": 49.819, "failures": [], "structure_from_the_learned_potential": {"cubic_cell_side_angstrom": 10.98, "positions_angstrom": {"Hf": [[5.525, 4.398, 1.801], [1.679, 10.702, 7.257], [1.254, 3.015, 6.106], [7.519, 8.861, 7.866], [5.885, 7.268, 5.591], [0.579, 0.157, 3.744], [6.36, 1.269, 1.63], [8.393, 5.925, 3.623]], "O": [[1.882, 0.461, 9.189], [5.065, 8.825, 0.662], [7.001, 6.908, 7.182], [9.2, 7.375, 2.275], [2.432, 5.035, 0.313], [5.981, 3.34, 7.292], [1.339, 7.29, 6.089], [3.948, 3.172, 5.087], [8.169, 2.158, 2.214], [0.684, 3.231, 8.107], [4.228, 8.463, 3.593], [7.019, 9.257, 9.813], [10.815, 0.545, 7.503], [7.755, 10.704, 1.573], [7.908, 4.23, 4.713], [10.812, 4.794, 10.218], [5.34, 8.899, 7.991], [3.75, 4.776, 2.831], [10.691, 1.727, 2.479], [5.079, 0.189, 2.762], [5.36, 0.638, 10.915], [0.677, 8.285, 3.748], [0.826, 6.135, 2.127], [2.589, 10.553, 3.489], [1.265, 6.475, 8.871], [5.659, 2.691, 3.129], [2.816, 10.664, 0.444], [3.294, 9.659, 6.414], [10.958, 8.114, 10.756], [2.568, 6.646, 3.852], [7.268, 5.243, 2.091], [10.767, 10.939, 10.557], [1.293, 2.537, 10.683], [3.187, 8.844, 9.457], [2.778, 4.253, 6.986], [1.677, 1.866, 4.216], [7.014, 7.315, 3.947], [4.958, 6.009, 0.752], [1.451, 4.5, 4.733], [6.22, 3.136, 0.418], [3.647, 3.084, 9.34], [5.525, 5.237, 5.057], [6.402, 9.233, 5.634], [0.884, 10.081, 5.487], [7.734, 1.837, 5.302], [3.893, 7.056, 6.084], [9.324, 8.319, 8.547], [9.706, 6.786, 5.03], [4.681, 0.658, 8.307], [3.685, 5.966, 8.82], [3.326, 2.126, 1.729], [9.695, 0.513, 4.536], [0.999, 8.986, 8.158], [10.0, 4.542, 3.207], [8.969, 2.105, 8.061], [2.486, 1.5, 6.686], [10.647, 10.092, 2.18], [8.218, 6.013, 10.143], [7.248, 10.931, 7.49], [2.241, 8.31, 1.297], [10.295, 2.881, 5.677], [9.03, 9.446, 6.297], [9.192, 1.959, 10.635], [10.09, 6.174, 7.554], [5.075, 1.158, 5.45]], "Sr": [[7.17, 7.662, 0.786], [8.235, 9.444, 3.901], [6.935, 1.665, 9.24], [5.863, 5.431, 9.223], [8.907, 4.137, 0.643], [1.283, 3.572, 2.028], [8.85, 4.306, 7.043]], "Zr": [[9.545, 0.626, 1.156], [1.407, 9.596, 10.273], [10.781, 1.712, 9.272], [3.055, 1.603, 10.725], [3.874, 9.642, 2.019], [1.854, 4.61, 9.381], [8.982, 0.679, 6.55], [10.111, 6.567, 9.54], [5.049, 9.782, 9.87], [2.51, 8.575, 4.749], [3.041, 6.357, 1.604], [5.201, 10.519, 6.617], [3.467, 5.202, 5.034], [2.794, 7.454, 7.959], [9.231, 2.627, 3.929], [3.71, 1.56, 3.695], [0.071, 8.046, 1.8], [0.499, 6.175, 4.174], [6.147, 3.15, 5.152], [10.447, 8.016, 6.791], [4.059, 2.575, 7.427]]}}, "structure_relaxed_by_dft": {"cubic_cell_side_angstrom": 10.97, "positions_angstrom": {"Hf": [[5.504, 4.378, 1.796], [1.684, 10.696, 7.254], [1.239, 3.014, 6.11], [7.519, 8.846, 7.849], [5.878, 7.258, 5.566], [0.581, 0.151, 3.741], [6.351, 1.262, 1.63], [8.388, 5.912, 3.619]], "O": [[1.894, 0.463, 9.179], [5.046, 8.802, 0.659], [7.018, 6.904, 7.141], [9.198, 7.339, 2.264], [2.451, 5.037, 0.316], [5.982, 3.343, 7.289], [1.346, 7.276, 6.09], [3.956, 3.167, 5.09], [8.162, 2.138, 2.227], [0.695, 3.237, 8.109], [4.216, 8.433, 3.557], [7.009, 9.209, 9.805], [10.827, 0.578, 7.478], [7.739, 10.684, 1.558], [7.9, 4.223, 4.71], [10.802, 4.785, 10.224], [5.347, 8.885, 7.978], [3.748, 4.775, 2.837], [10.693, 1.721, 2.471], [5.08, 0.183, 2.77], [5.347, 0.626, 10.909], [0.677, 8.274, 3.744], [0.836, 6.127, 2.117], [2.585, 10.539, 3.492], [1.258, 6.478, 8.871], [5.656, 2.688, 3.124], [2.793, 10.662, 0.456], [3.298, 9.645, 6.421], [10.926, 8.113, 10.75], [2.559, 6.639, 3.854], [7.245, 5.224, 2.1], [10.759, 10.932, 10.544], [1.299, 2.542, 10.676], [3.189, 8.843, 9.436], [2.773, 4.248, 6.97], [1.668, 1.864, 4.229], [7.016, 7.314, 3.929], [4.961, 6.001, 0.751], [1.444, 4.493, 4.73], [6.217, 3.119, 0.415], [3.657, 3.093, 9.33], [5.521, 5.237, 5.044], [6.398, 9.224, 5.623], [0.891, 10.058, 5.484], [7.726, 1.828, 5.3], [3.891, 7.056, 6.068], [9.326, 8.315, 8.531], [9.695, 6.777, 5.026], [4.676, 0.667, 8.299], [3.674, 5.96, 8.8], [3.342, 2.127, 1.728], [9.705, 0.528, 4.544], [0.993, 8.987, 8.153], [9.986, 4.542, 3.192], [8.958, 2.115, 8.061], [2.488, 1.502, 6.673], [10.625, 10.075, 2.19], [8.201, 5.987, 10.112], [7.235, 10.923, 7.497], [2.228, 8.305, 1.271], [10.266, 2.897, 5.689], [9.022, 9.451, 6.288], [9.183, 1.967, 10.63], [10.083, 6.167, 7.549], [5.077, 1.15, 5.43]], "Sr": [[7.146, 7.629, 0.804], [8.22, 9.451, 3.892], [6.918, 1.694, 9.236], [5.828, 5.395, 9.245], [8.898, 4.138, 0.652], [1.275, 3.58, 2.012], [8.803, 4.333, 7.049]], "Zr": [[9.537, 0.622, 1.153], [1.403, 9.581, 10.262], [10.775, 1.726, 9.267], [3.058, 1.6, 10.707], [3.867, 9.647, 2.01], [1.865, 4.61, 9.384], [8.976, 0.695, 6.551], [10.105, 6.56, 9.535], [5.049, 9.765, 9.855], [2.512, 8.568, 4.752], [3.047, 6.367, 1.617], [5.21, 10.512, 6.617], [3.456, 5.198, 5.035], [2.78, 7.452, 7.94], [9.229, 2.626, 3.929], [3.703, 1.559, 3.705], [0.065, 8.034, 1.796], [0.495, 6.165, 4.164], [6.144, 3.147, 5.14], [10.439, 8.01, 6.776], [4.059, 2.576, 7.417]]}}, "run_times": ["melt and quench on the learned potential PET-MAD-S 1.6 (with VASP's single points, to correct its pressure), 6 runs (99 to 101 atoms): 6,477 to 11,753 s each on 4 vCPUs (AMD EPYC).", "r²SCAN+rVV10 relaxation in VASP, 6 runs (99 to 101 atoms): 323 to 3,566 s each on 16 vCPUs (AMD EPYC, Intel Xeon).", "r²SCAN response to a field in VASP, 4 runs (99 to 101 atoms): 1,169 to 3,032 s each on 16 vCPUs (AMD EPYC, Intel Xeon).", "r²SCAN+rVV10 force constants in VASP, 4 runs (99 to 101 atoms): 620 to 1,246 s each on 16 vCPUs (AMD EPYC, Intel Xeon).", "r²SCAN+rVV10 elastic constants in VASP, 5 runs (99 to 101 atoms): 1,010 to 2,084 s each on 16 vCPUs (AMD EPYC, Intel Xeon).", "HSE06 levels in VASP, 4 runs (99 to 101 atoms): 384 to 724 s each on 16 vCPUs (AMD EPYC).", "r²SCAN optical spectrum in VASP, 4 runs (99 to 101 atoms): 517 to 1,488 s each on 16 vCPUs (AMD EPYC, Intel Xeon).", "r²SCAN+rVV10 elastic constants in VASP, with no result: 1,451 s on 16 vCPUs (Intel Xeon)."]}